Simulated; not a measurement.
{"material": "amorphous Ge₂₁Sb₁₉Si₁₂Te₃₈.₄Se₉.₆", "family": "chalcogenide glasses", "design": {"Ge": 21, "As": 0, "Sb": 19, "Si": 12, "Ga": 0, "chalcogens": {"Te": 80, "Se": 20}}, "nominal_atomic_percent": {"Ge": 21, "Sb": 19, "Si": 12, "Te": 38.4, "Se": 9.6}, "method": "A learned potential (a NEP fitted to r²SCAN-D3) cooled 16 melts of about 400 atoms from 1400 K at 0.5 K/ps in LAMMPS. The melts were cooled under 0.1 GPa, which was then released. The densities and neighbours are the potential's, at 300 K, over the 16 that stayed amorphous. The mean coordination counts an atom's neighbours, which lie within 1.18 times the sum of the covalent radii. The neighbours are counted in the same way. The rest are means over small cells, which the potential quenched faster. r²SCAN-D3 in the DFT code relaxed the atoms without spin, in a cell whose volume the potential had set, and HSE06 was run on the result. A gap lies between a cell's highest filled and lowest empty levels at Γ. The gap without tail states leaves about four orbitals per hundred atoms out of each band. The formation energy is from the elements' crystals, with no correction. The quench is many orders of magnitude faster than any real melt's, and the glass has no hydrogen or pores, so a deposited film may be denser or lighter. This composition may crystallise or unmix when it is really melted. In tests r²SCAN-D3 lowered the potential's resting cells by 20 to 75 meV/atom, so the potential's structures are approximate.", "check_against_measurements": {"summary": "This method's density was compared with 44 bulk chalcogenide glasses. It was 5% low on average and 12% low at worst, and a change between any two was off by 4.4% (root mean square). Between like glasses of one series it did no better than keeping the volume of an atom constant. The error follows the composition, for a reason that is unchecked. Ge–As–Se glasses with at most 25% Ge and at least 60% Se were 6 to 10% too light and GeS₂ 12%, while selenides with 33 to 40% Ge were within 2%, glasses with Ga within about 3%, and tellurides 0 to 5% too light. The number density is the same quantity over the known mean mass, so it has the same errors. No deposited film was compared, and nor was any gap, formation energy or coordination number.", "properties": {"density": {"bar": "met", "least_change_taken_as_resolved": "13%"}, "number density": {"bar": "met", "least_change_taken_as_resolved": "13%"}}}, "density_g_per_cm3": {"mean": 5.032, "standard_error": 0.008}, "atoms_per_nm3": {"mean": 30.814, "standard_error": 0.05}, "mean_coordination": {"mean": 3.003, "standard_error": 0.006}, "formation_energy_ev_per_atom": {"mean": 0.005, "standard_error": 0.004}, "r2scan_gap_ev": {"mean": 0.564, "standard_error": 0.075}, "r2scan_gap_without_tail_states_ev": {"mean": 1.084, "standard_error": 0.052}, "hse06_gap_ev": {"mean": 0.805, "standard_error": 0.103}, "hse06_gap_without_tail_states_ev": {"mean": 1.385, "standard_error": 0.067}, "each_glass_density_g_per_cm3": [5.017, 4.956, 5.033, 5.057, 5.039, 5.077, 4.99, 5.053, 5.044, 4.992, 5.042, 5.026, 5.032, 5.079, 5.015, 5.053], "neighbours": {"Ge": {"Ge": {"number": 0.802, "distance_angstrom": 2.522}, "Sb": {"number": 0.575, "distance_angstrom": 2.738}, "Si": {"number": 0.275, "distance_angstrom": 2.423}, "Se": {"number": 0.3, "distance_angstrom": 2.483}, "Te": {"number": 1.812, "distance_angstrom": 2.718}}, "Sb": {"Ge": {"number": 0.636, "distance_angstrom": 2.738}, "Sb": {"number": 0.949, "distance_angstrom": 2.96}, "Si": {"number": 0.163, "distance_angstrom": 2.642}, "Se": {"number": 0.136, "distance_angstrom": 2.717}, "Te": {"number": 1.494, "distance_angstrom": 2.946}}, "Si": {"Ge": {"number": 0.48, "distance_angstrom": 2.423}, "Sb": {"number": 0.258, "distance_angstrom": 2.642}, "Si": {"number": 0.516, "distance_angstrom": 2.355}, "Se": {"number": 0.931, "distance_angstrom": 2.299}, "Te": {"number": 1.815, "distance_angstrom": 2.544}}, "Se": {"Ge": {"number": 0.656, "distance_angstrom": 2.483}, "Sb": {"number": 0.269, "distance_angstrom": 2.717}, "Si": {"number": 1.164, "distance_angstrom": 2.299}}, "Te": {"Ge": {"number": 0.991, "distance_angstrom": 2.718}, "Sb": {"number": 0.74, "distance_angstrom": 2.946}, "Si": {"number": 0.567, "distance_angstrom": 2.544}, "Te": {"number": 0.02, "distance_angstrom": 2.974}}}, "small_cells": {"asked": 6, "relaxed": 6, "with_hse06": 6, "whose_relaxation_ended_early": 0, "with_crystalline_order": 0}, "run_times": ["a learned potential's quench at 0.5 K/ps in LAMMPS, 4 melts to a run, 4 runs (399 to 401 atoms): 6,908 to 7,629 s each on 4 vCPUs (AMD EPYC).", "a learned potential's quench of 6 small cells in LAMMPS (82 atoms): 263 s on 4 vCPUs (AMD EPYC).", "r²SCAN-D3 relaxation, 6 runs (78 to 83 atoms): 110 to 434 s each on 16 vCPUs (AMD EPYC, Intel Xeon).", "r²SCAN-D3 single point, 6 runs (78 to 83 atoms): 10 to 33 s each on 16 vCPUs (AMD EPYC, Intel Xeon).", "HSE06 single point, 6 runs (78 to 83 atoms): 27 to 58 s each on 16 vCPUs (AMD EPYC, Intel Xeon)."]}